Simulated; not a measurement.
{"formula": "Zn3TeSe2", "space_group": "Cc", "property": "point defect", "of": {"defect": "interstitial Te"}, "method": {"name": "r²SCAN+rVV10 supercell at one k-point, searched from several starting structures in PBEsol, corrected for its size, and set against HSE06's band edges", "program": "VASP 6.6.1, with our DFT code for the band edges and the permittivity, and pydefect 0.10.1 for the correction", "known_error": "This sort of defect wasn't checked systematically, but donors' levels deeper than 0.1 eV were 0.4 eV from measured ones on average, and anion vacancies' 0.6 eV; formation energies were 0.5 eV off for Schottky and Frenkel pairs, nearly all in halides, and a like calculation of neutral oxygen vacancies was 0.8 eV off."}, "notes": ["Charges from +2 to −2 were calculated, in a supercell of 48 atoms whose images lie 10.8 Å apart. There, at one mean-value k-point, away from Γ, VASP relaxed 24 defect structures with PBEsol, and then, with r²SCAN+rVV10, the best at each charge that the defect held. A relaxation stops, often at its first step in the second functional, once it is predicted to gain under 4 meV more in the first or 8 meV in the second, and that gain is counted. One that runs out of steps may have up to 50 meV left. The size correction (after Kumagai and Oba) uses a static permittivity of 9.8.", "The remaining notes are on the crystal's structure and ground state.", "The gap in r²SCAN+rVV10 is typically 20 to 30% too narrow, by our tests.", "With spin–orbit coupling a gap in r²SCAN+rVV10 is usually too narrow, so it needn't be nearer the real one than the gap without."], "caution": "Some of these results are doubtful; see the notes after them.", "structure": {"cell": {"a": 7.088, "b": 12.278, "c": 7.086, "beta": 109.43}, "sites": [["Zn", "4a", 0, 0.0824, 0], ["Zn", "4a", 0.0215, 0.2409, 0.5016], ["Zn", "4a", 0.0264, 0.4066, 0.0202], ["Te", "4a", 0.3911, 0.0853, 0.1315], ["Se", "4a", 0.39, 0.2541, 0.6326], ["Se", "4a", 0.3912, 0.4172, 0.1319]], "relaxed_in": "r²SCAN+rVV10", "starting_structure": "a calculated one from the Alexandria database"}, "values": {"host_band_gap_eV": 2.27, "stable_charges": [2, 1, 0], "transition_levels": [{"charges": "+2/+1", "above_valence_band_eV": 0.24, "below_conduction_band_eV": 2.04}, {"charges": "+1/0", "above_valence_band_eV": 0.61, "below_conduction_band_eV": 1.66}], "formation_energy_with_fermi_level_at_valence_band_top_eV": {"+2": 2.39, "+1": 2.63, "0": 3.24, "-2": 8.07}, "formation_energy_with_fermi_level_in_mid_gap_eV": 3.24, "growth_for_these_energies": {"favours_the_defect": "most", "chemical_potentials_from_elements_at_0_K_eV": {"Te": 0.0}, "in_equilibrium_with": ["the phases into which the crystal would decompose, in its place", "elemental Te"]}, "opposite_growth": {"chemical_potentials_from_elements_at_0_K_eV": {"Te": -1.07}, "in_equilibrium_with": ["the phases into which the crystal would decompose, in its place", "elemental Zn", "solid ZnTe from the Materials Project"], "adds_to_formation_energy_eV": 1.07}, "unpaired_electrons": {"+2": 0, "+1": 1, "0": 0}, "capture_of_a_carrier": {"charge_before": 1, "captures": "electron", "zero_phonon_line_eV": 1.66, "relaxation_energy_eV": 0.51, "mean_phonon_energy_meV": 14, "huang_rhys_factor": 37.6, "classical_barrier_to_nonradiative_capture_eV": 0.65, "emission_peak_if_radiative_eV": 1.15, "emission_width_at_300_K_eV": 0.39}}, "ground_state": {"method": "r²SCAN+rVV10", "program": "our DFT code", "energy_above_hull_meV_per_atom": 14, "magnetic_order": "none"}, "notes_on_the_results": {"notes": ["Aligned by the mean electrostatic potential, HSE06's valence-band top lies 0.29 eV below r²SCAN+rVV10's, and its conduction-band bottom 0.25 eV above r²SCAN+rVV10's, whose gap is 1.73 eV with the supercell's settings. These values leave out spin–orbit coupling, which narrows the ground state's gap by 0.16 eV. Unless it is said below, a deep level stays put while those edges move, so its depth changes by that edge's shift.", "No negative state was found to be stable in the gap (though the crossing (0/−1) lies only 0.17 eV inside the conduction band).", "At a charge of 0, it has 1 Se at 2.50 Å and 3 Zn at 2.55 to 2.66 Å, and one Se atom has moved 1.6 Å away from it. At a charge of +1, with one unpaired electron and 65% of the atoms' spin on one Se and one Te, it has 1 Se at 2.47 Å and 3 Zn at 2.60 to 2.73 Å, and one Se atom has moved 1.7 Å away from it. At a charge of +2, it has 2 Zn at 2.57 to 3.11 Å and 2 Te at 2.70 to 2.73 Å, and one Zn atom has moved 1.5 Å away from it.", "At a charge of −2 it or the atoms near it can rearrange, but the best such structure that was found misses being stable by 0.29 eV where it comes nearest: it has 3 Zn at 2.50 Å, and one Se atom has moved 1.3 Å away from it.", "These energies put the crystal 14 meV per atom above its competing phases of other formulas, which is within the functional's error, so it is taken as level with them, which narrows the chemical potentials' range or fixes them.", "At a charge of +1 the defect can capture an electron from the conduction-band bottom, which frees 1.66 eV. The atoms then move, by 8.5 amu^½ Å in mass-weighted distance, and give 0.51 eV to phonons, so the emission peaks at 1.15 eV. Of that relaxation, 0.07 eV is the correction for the cell's size, mostly for the ions' polarisation beyond it. The motion and its forces are only those within the cell. By the forces that set off that motion, the phonons' mean energy is 14 meV, and so the Huang–Rhys factor is 38. That makes the band 0.19 eV wide at half its height in the cold, and 0.39 eV at 300 K. The two states' parabolas cross 0.65 eV up, which is the classical barrier to capture without light. Any error in HSE06's gap passes into these energies. Stiff modes rule the phonons' mean energy, so the Huang–Rhys factor is a lower bound. In our tests in GaN, this method's emission peaks were 0.15 to 0.9 eV too low.", "At a charge of −2 at least one starting structure didn't settle, or rearranged the whole cell, and is left out. That near the valence-band top, and at so high a charge, (+2/+1) may not lie in the gap at all, given the error of the correction for the cell's size.", "With the Fermi level at the valence-band top, the formation energy is 5.68 eV at a charge of −1. By these runs that charge is never stable, and in a larger cell the defect may not keep it.", "The level (+2/+1) lies inside r²SCAN's own valence band, and would leave the gap if it moved with that edge to HSE06's. Each charge's spin was chosen at a k-point that splits degenerate levels, and in PBEsol unless another came close there, so a higher one may be the true one. Only its likeliest places were calculated, so a lower one may have been missed. Only the nearest neighbours are listed, so longer bonds may be left out."]}, "run_times": {"this_property": ["Our DFT code, r²SCAN single point (12 atoms, 36 k-points): 19 s on 4 vCPUs (Intel Xeon Platinum 8259CL).", "Our DFT code, r²SCAN single point (12 atoms, 135 k-points): 13 s on 16 vCPUs (Intel Xeon).", "Our DFT code, r²SCAN single point with band energies (12 atoms, 36 k-points, bands at 64 k-points): 9 s on 16 vCPUs (AMD EPYC).", "Our DFT code, r²SCAN single point with band energies, 2 runs (12 atoms): 10 s (36 k-points, bands at 5 k-points) and 36 s (4×4×4 k-mesh, bands at 4 k-points) on 4 vCPUs.", "Our DFT code, HSE06 single point (12 atoms, 36 k-points): 76 s on 16 vCPUs (AMD EPYC).", "Our DFT code, r²SCAN DFPT Γ-point phonons, permittivity and Born charges with their ground state (12 atoms, 60 k-points, 6×6×6 k-mesh for the density and further k-points of its own for the field's response): 10 s on one H100 GPU.", "pydefect, finite-size charge corrections, 28 runs: 2 to 4 s each on 4 vCPUs, summing to 79 s.", "Its runs, timed or not, include those on the perfect crystal, and any on an element, but not those behind its hull of competing phases."]}}